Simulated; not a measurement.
{"formula": "SrAg3Rh4O12", "space_group": "Im-3", "property": "magnetic ground state among collinear orders", "method": {"name": "r²SCAN", "program": "dft", "known_error": "On oxides and halides that come out as metals without a U in our tests, it told rightly whether a magnet has a net moment or is an antiferromagnet in 25 of 44, and gave moments to 32 of 38 that have no magnetic order. Its competing phases and elements may have used any of our builds. Put on one zero, their energies agreed within 0.13 meV per atom in nine of ten, but about one magnetic run in fifty ended in another state."}, "notes": ["The moments are spins alone, and a site's is that within a sphere whose radius is about 0.4 of its atom's shortest bond.", "Without a U, r²SCAN can turn an insulating oxide or halide with moments into a metal.", "r²SCAN can give a metal moments that are too large, or that the real one lacks, and can choose the wrong order."], "caution": "Some of these results are doubtful; see the notes after them.", "values": {"magnetic_order": "ferromagnetic", "kind_of_order_is_decided_in_this_method": false, "net_moment_μB_per_formula_unit": 0.77, "magnetisation_T": 0.041, "site_moments_μB": {"Rh": 0.11}, "spin_polarisation_at_fermi_level_percent": -55, "list_of_orders": [{"order": "parallel spins", "energy_meV_per_magnetic_atom": 0}, {"order": "no moments", "energy_meV_per_magnetic_atom": 2.3}]}, "structure": {"cell": {"a": 7.604}, "sites": [["Ag", "6b", 0, 0.5, 0.5], ["Sr", "2a", 0, 0, 0], ["Rh", "8c", 0.25, 0.25, 0.25], ["O", "24g", 0, 0.1779, 0.3001]], "relaxed_in": "r²SCAN", "starting_structure": "a calculated one from the Open Quantum Materials Database"}, "ground_state": {"method": "r²SCAN", "program": "dft", "energy_above_hull_meV_per_atom": 19}, "notes_on_the_results": {"notes": ["By their coarse meshes of k-points, the list's energies can be several meV off.", "The polarisation is averaged over about 0.1 eV, and is negative since it favours the minority spin.", "The magnetic order is undecided, since the lowest states are too close to rank with confidence. One of them has no moments, and the values are for another. The pairs that O bridges at over 140° are Rh–O–Rh at 3.80 Å (141°).", "No state is clearly lower than this one, of those found from eight collinear starts. The list's distances and energies, per Rh, are from rougher runs with fewer k-points, on the structure relaxed from parallel spins. With the full k-points, and relaxed only where that promised a gain, the best other state lies 1.6 meV per Rh higher. One rougher run, whose opposed spins are slight within the atomic spheres, ended 1.1 meV per Rh above parallel spins, and isn't counted among the other states.", "It isn't a half-metal: the majority spin has a gap of 0.14 eV, but the Fermi level lies 0.14 eV below it."]}}